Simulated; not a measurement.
{"formula": "TlCuZrTe2Se", "space_group": "Cmcm", "property": "spin–orbit splittings at the band edges", "method": {"name": "r²SCAN with spin–orbit coupling", "program": "dft", "known_error": "In our tests on 11 semiconductors with no atom heavier than tellurium, r²SCAN's split-off energies were typically 5% under the measured ones (in Carrier and Wei, arXiv:cond-mat/0403409), while its gaps are usually too narrow, and its spin splittings have had only one test against measurement (Sakano et al., arXiv:1205.3005)."}, "notes": ["The bands, and so the gap, were made self-consistent with spin–orbit coupling, with no atom moved.", "The remaining notes are on the crystal's structure and ground state.", "r²SCAN+rVV10 puts Cu's and Ag's filled d levels too high, so such a compound's gap is typically 0.6 to 1.1 eV too narrow, and can close."], "values": {"r²SCAN_gap_without_the_coupling_eV": 0.08, "r²SCAN_gap_with_the_coupling_eV": 0.0}, "structure": {"cell": {"a": 4.006, "b": 15.09, "c": 10.346}, "sites": [["Tl", "4c", 0, 0.2652, 0.25], ["Cu", "4c", 0, 0.532, 0.25], ["Zr", "4a", 0, 0, 0], ["Te", "8f", 0, 0.3643, 0.552], ["Se", "4c", 0, 0.9397, 0.25]], "relaxed_in": "r²SCAN+rVV10", "starting_structure": "a calculated one from the Open Quantum Materials Database"}, "ground_state": {"method": "r²SCAN+rVV10", "program": "dft", "energy_above_hull_meV_per_atom": 0, "magnetic_order": "none"}, "notes_on_the_results": {"notes": ["With the coupling any gap is under 0.05 eV in this functional, so there are no band edges to tell of.", "HSE06 with the coupling keeps a gap, of 0.30 eV."]}, "run_times": {"this_property": ["r²SCAN single point (12 atoms, 48 k-points): 16 s on 4 vCPUs (Intel Xeon).", "r²SCAN single point (12 atoms, 288 k-points): 17 s on 16 vCPUs (Intel Xeon).", "r²SCAN single point with band energies (12 atoms, 144 k-points, bands at 160 k-points): 26 s on 16 vCPUs (Intel Xeon).", "r²SCAN single point with band energies, 2 runs (12 atoms, 144 k-points, bands at 4 k-points): 25 to 29 s each on 4 vCPUs (Intel Xeon).", "r²SCAN+SOC single point with band energies (12 atoms, 120 k-points, with a search for the band edges over many further k-points): 83 s on 16 vCPUs (Intel Xeon).", "Together these used 38 vCPU-minutes."]}}